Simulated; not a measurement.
{"conductor": "Au (fcc)", "space_group": "Fm-3m (225)", "shape": "a free-standing (111) film", "atoms_in_the_bare_cut's_repeat": "Au", "nominal_thickness_nm_at_r²SCAN's_lattice": 0.24, "series": ["The (111) films of Au (fcc)"], "about": "The ballistic conductance counts the channels that are open along the current, with the atoms at rest. It's the most that this perfect periodic structure could pass, with ideal contacts, and isn't a resistivity: a real line conducts far less once it's longer than a mean free path, and roughness can scatter its surface's states most.", "method": "Plane-wave PAW DFT in VASP, in r²SCAN, PBEsol, RPBE and PBEsol+SOC, at 450 eV, with the datasets Au, about 15 Å of vacuum and no dipole correction. The structure is r²SCAN's, and in PBEsol and RPBE it's scaled evenly to that method's own bulk volume, without being relaxed again. PBEsol+SOC adds spin–orbit coupling to PBEsol's converged potential, without further self-consistency. The self-consistent run, which gives the work function, has a Gaussian smearing of 0.06 eV, and k-points that span 160 Å or more. In its fixed potential we took the bands and their slopes at 354 k-points in r²SCAN, on a mesh that is 4 times as fine near the Fermi level. Our own script then continued each level linearly across its cell of that mesh, found the chemical potential at 300 K, and averaged the number of open channels over the electrons' energies. The bulk's values are calculated likewise, along the same direction. The nominal thickness is that of a layer that holds the conductor's atoms at the bulk's mean volume for an atom. The excess energy is at 0 K, over as much of the bulk crystal as its atoms make. 1 fΩ m² is 10⁻¹⁵ Ω m², and one quantum is 77.5 µS.", "structure_found_by": "It's a flat cut through the crystal. It keeps r²SCAN's bulk lattice along its plane, in the shortest repeat. PBEsol relaxed all its atoms, both as cut and from a shaken start with no symmetry. The shaken one ended no lower, to within 3 meV, so r²SCAN then relaxed the other. Longer repeats and other packings weren't searched, so it needn't be the lowest form, and a real film might reconstruct or break up. r²SCAN's relaxation has 0.1 eV of smearing, and k-points that span 40 Å or more. With those it also tried a start with parallel moments. No moment of 0.1 μB stayed that lowers the cell by 3 meV, so the final runs start with no spin.", "tests": "Our sums gave free electrons' exact conductance within 1% in one, two and three dimensions, but they can miscount at a node or a small gap, usually upwards, unless the mesh there is very fine. Several metals' bulk conductances are within about 1% of those that a second code, our DFT code, gave by another method, and CoSi's and CuAl2's within 3%. A finer mesh moved most tested bulks' by at most about 1%. In seven films, of Cu, Ru, Mo, NiAl, MoP, CoSi and NbAs, a cutoff of 600 eV, 5 Å more vacuum, denser k-points or a finer mesh for the bands moved r²SCAN's conductance by at most 1.1%, its excess energy by 0.4% and its work function by 0.03 eV (0.7%). ", "lab_check": "The conductance hasn't been checked against measurements. The work functions missed our check, on 24 clean faces of ten elements, in films of 1.5 nm or more, against Derry, Kern and Worth's recommended values (as arXiv:1902.07811 quotes them). On average r²SCAN's were 0.28 eV (5.9%) off, PBEsol's 0.20 eV (4.2%) and RPBE's 0.41 eV (8.7%), mostly too low, where our mark was 5%. Their changes between faces were 38 to 43% off, against a mark of 35%, though about 89% had the right sign.", "results": {"r²SCAN": {"ballistic_conductance_along": {"[10-1]": {"in_quanta_of_2e2_over_h_per_nm_of_width": 3.11, "per_area_of_the_cross_section_per_fOhm_m2": 1.01, "the_bulk's_per_fOhm_m2": 0.902, "over_the_bulk's": 1.12, "quanta_with_the_chemical_potential_shifted_by_eV": {"-0.2": 3.02, "-0.1": 3.08, "+0.1": 3.14, "+0.2": 3.17}, "conductivity_over_the_bulk's_if_all_states_had_one_lifetime": 1.28}, "[1-21]": {"in_quanta_of_2e2_over_h_per_nm_of_width": 2.83, "per_area_of_the_cross_section_per_fOhm_m2": 0.921, "the_bulk's_per_fOhm_m2": 0.865, "over_the_bulk's": 1.06, "quanta_with_the_chemical_potential_shifted_by_eV": {"-0.2": 2.74, "-0.1": 2.8, "+0.1": 2.86, "+0.2": 2.89}, "conductivity_over_the_bulk's_if_all_states_had_one_lifetime": 1.28}}, "density_of_states_at_the_chemical_potential_per_eV_and_atom_of_the_conductor": 0.238, "the_bulk's_density_of_states": 0.27, "work_function_eV": 5.71, "excess_energy_eV_per_atom": 0.612, "excess_energy_per_nominal_surface_J_m2": 0.66}, "PBEsol": {"lengths_scaled_by": 0.9891, "ballistic_conductance_along": {"[10-1]": {"in_quanta_of_2e2_over_h_per_nm_of_width": 3.18, "per_area_of_the_cross_section_per_fOhm_m2": 1.05, "the_bulk's_per_fOhm_m2": 0.918, "over_the_bulk's": 1.14, "quanta_with_the_chemical_potential_shifted_by_eV": {"-0.2": 2.98, "-0.1": 3.13, "+0.1": 3.21, "+0.2": 3.25}, "conductivity_over_the_bulk's_if_all_states_had_one_lifetime": 1.32}, "[1-21]": {"in_quanta_of_2e2_over_h_per_nm_of_width": 2.88, "per_area_of_the_cross_section_per_fOhm_m2": 0.948, "the_bulk's_per_fOhm_m2": 0.883, "over_the_bulk's": 1.07, "quanta_with_the_chemical_potential_shifted_by_eV": {"-0.2": 2.71, "-0.1": 2.83, "+0.1": 2.91, "+0.2": 2.95}, "conductivity_over_the_bulk's_if_all_states_had_one_lifetime": 1.32}}, "density_of_states_at_the_chemical_potential_per_eV_and_atom_of_the_conductor": 0.248, "the_bulk's_density_of_states": 0.284, "work_function_eV": 5.79, "excess_energy_eV_per_atom": 0.686, "excess_energy_per_nominal_surface_J_m2": 0.76}, "RPBE": {"lengths_scaled_by": 1.0173, "ballistic_conductance_along": {"[10-1]": {"in_quanta_of_2e2_over_h_per_nm_of_width": 3.05, "per_area_of_the_cross_section_per_fOhm_m2": 0.975, "the_bulk's_per_fOhm_m2": 0.873, "over_the_bulk's": 1.12, "quanta_with_the_chemical_potential_shifted_by_eV": {"-0.2": 2.96, "-0.1": 3.01, "+0.1": 3.08, "+0.2": 3.11}, "conductivity_over_the_bulk's_if_all_states_had_one_lifetime": 1.28}, "[1-21]": {"in_quanta_of_2e2_over_h_per_nm_of_width": 2.78, "per_area_of_the_cross_section_per_fOhm_m2": 0.888, "the_bulk's_per_fOhm_m2": 0.836, "over_the_bulk's": 1.06, "quanta_with_the_chemical_potential_shifted_by_eV": {"-0.2": 2.69, "-0.1": 2.74, "+0.1": 2.82, "+0.2": 2.85}, "conductivity_over_the_bulk's_if_all_states_had_one_lifetime": 1.28}}, "density_of_states_at_the_chemical_potential_per_eV_and_atom_of_the_conductor": 0.26, "the_bulk's_density_of_states": 0.295, "work_function_eV": 5.52, "excess_energy_eV_per_atom": 0.309, "excess_energy_per_nominal_surface_J_m2": 0.32}, "PBEsol+SOC": {"lengths_scaled_by": 0.9891, "ballistic_conductance_along": {"[10-1]": {"in_quanta_of_2e2_over_h_per_nm_of_width": 3.2, "per_area_of_the_cross_section_per_fOhm_m2": 1.05, "the_bulk's_per_fOhm_m2": 0.917, "over_the_bulk's": 1.15, "quanta_with_the_chemical_potential_shifted_by_eV": {"-0.2": 3.02, "-0.1": 3.15, "+0.1": 3.23, "+0.2": 3.27}, "conductivity_over_the_bulk's_if_all_states_had_one_lifetime": 1.31}, "[1-21]": {"in_quanta_of_2e2_over_h_per_nm_of_width": 2.9, "per_area_of_the_cross_section_per_fOhm_m2": 0.952, "the_bulk's_per_fOhm_m2": 0.884, "over_the_bulk's": 1.08, "quanta_with_the_chemical_potential_shifted_by_eV": {"-0.2": 2.73, "-0.1": 2.85, "+0.1": 2.92, "+0.2": 2.96}, "conductivity_over_the_bulk's_if_all_states_had_one_lifetime": 1.31}}, "density_of_states_at_the_chemical_potential_per_eV_and_atom_of_the_conductor": 0.268, "the_bulk's_density_of_states": 0.3}}, "agreement_on_the_conductance_per_area": {"[10-1]": {"range_across_methods_as_percent_of_their_mean": 7, "it_is": "above the bulk's in every method"}, "[1-21]": {"range_across_methods_as_percent_of_their_mean": 7, "it_is": "above the bulk's in every method"}}, "inside_the_film": {"about": "In r²SCAN. The shares of the conductance along [10-1] weigh each state by its projections on the atoms' spheres, which favour d orbitals.", "layers": 1, "percent_of_the_conductance_by_layer_from_the_top": [["Au", 100.0]]}, "structure_in_r²SCAN": {"repeat_A": [[2.9184, 0.0, 0.0], [1.4592, 2.5274, 0.0]], "currents'_directions": {"[10-1]": [1.0, 0.0, 0.0], "[1-21]": [0.0, -1.0, 0.0]}, "atoms_A": [["Au", 0.0, 0.0, 7.5]]}, "run_times": ["r²SCAN relaxation of a bulk crystal, in VASP, 2 runs (1 atoms): 11 to 29 s each on 16 vCPUs (AMD EPYC, Intel Xeon).", "r²SCAN bands of a bulk crystal, in VASP (1 atoms): 140 s on 16 vCPUs (AMD EPYC).", "PBEsol relaxation of a bulk crystal, in VASP, 2 runs (1 atoms): 5 to 12 s each on 16 vCPUs (AMD EPYC).", "PBEsol bands of a bulk crystal, in VASP (1 atoms): 50 s on 16 vCPUs (AMD EPYC).", "RPBE relaxation of a bulk crystal, in VASP, 2 runs (1 atoms): 8 to 11 s each on 16 vCPUs (AMD EPYC).", "RPBE bands of a bulk crystal, in VASP (1 atoms): 76 s on 16 vCPUs (Intel Xeon).", "PBEsol bands with spin–orbit coupling of a bulk crystal, in VASP (1 atoms): 169 s on 16 vCPUs (Intel Xeon).", "PBEsol relaxation of a film, in VASP, 2 runs (1 atoms): 6 to 9 s each on 16 vCPUs (AMD EPYC).", "r²SCAN relaxation of a film, in VASP (1 atoms): 22 s on 16 vCPUs (AMD EPYC).", "r²SCAN single point of a film, in VASP (1 atoms): 71 s on 16 vCPUs (AMD EPYC).", "r²SCAN bands of a film, in VASP (1 atoms): 216 s on 16 vCPUs (Intel Xeon).", "r²SCAN single point of a bulk crystal, in VASP (1 atoms): 728 s on 16 vCPUs (AMD EPYC).", "PBEsol bands of a film, in VASP (1 atoms): 52 s on 16 vCPUs (AMD EPYC).", "PBEsol single point of a bulk crystal, in VASP (1 atoms): 264 s on 16 vCPUs (AMD EPYC).", "RPBE bands of a film, in VASP (1 atoms): 77 s on 16 vCPUs (Intel Xeon).", "RPBE single point of a bulk crystal, in VASP (1 atoms): 327 s on 16 vCPUs (AMD EPYC).", "PBEsol bands with spin–orbit coupling of a film, in VASP (1 atoms): 242 s on 16 vCPUs (AMD EPYC)."]}